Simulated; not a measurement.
{"formula": "TiPd3", "space_group": "Pm-3m", "property": "surface energy and work function", "of": {"face": "(1 0 0)", "termination": "half a plane of Pd, with TiPd at 1.95 Å beneath it as cut"}, "method": {"name": "r²SCAN on a slab", "program": "dft", "known_error": "In our r²SCAN tests, work functions were 0.2 eV too low on average and up to 0.7 (37 faces of 16 crystals), and five elements' mean surface energies within 21% of measurement; compounds' are untested."}, "notes": ["The surface stress is rough: in our test on one face of a metal, it went from 0.8 to 1.9 N/m with the mesh and the thickness.", "The cut leaves half of one plane on each side, and a face that ends in a whole plane can have very different values.", "The cut breaks 39.6 Pd–Pd (2.75 Å) and 26.4 Ti–Pd (2.75 Å) bonds per nm², for the two new faces together.", "The slab is bare and stoichiometric. A learned potential (PET-OMat) chose its cut and starting positions, from which r²SCAN relaxed it. A reconstruction may have been missed, and no other thickness was tried.", "The remaining notes are on the crystal's structure and ground state.", "A real form can lie above another if it is made at high pressure or temperature. DFT can also misrank two forms, as r²SCAN puts rutile above anatase, and hcp Co above bcc."], "caution": "The crystal's structure or ground state is in some doubt; see the notes after the results.", "values": {"surface_energy_J_per_m2": 2.09, "work_function_eV": 4.41, "tensile_surface_stress_averaged_over_directions_N_per_m": 2.0, "outer_atoms_move_out_from_slab_middle_A": {"Pd": -0.26}}, "structure": {"cell": {"a": 3.893}, "sites": [["Ti", "1a", 0, 0, 0], ["Pd", "3c", 0, 0.5, 0.5]], "relaxed_in": "r²SCAN", "starting_structure": "a calculated one from the Materials Project", "slab": {"atoms": 32, "thickness_A": 15.6, "surface_cell": {"a": 5.51, "b": 5.51, "gamma": 90.0}}}, "ground_state": {"method": "r²SCAN", "program": "dft", "energy_above_hull_meV_per_atom": 9, "magnetic_order": "none"}, "notes_on_the_results": {"notes": ["Another cut of this face gives 2.05 J/m², as the mean of its two sides.", "The remaining notes are on the crystal's structure and ground state.", "The crystal lies 9 meV per atom above another structure of this formula, one from the Materials Project in space group P6_3/mmc."]}, "run_times": {"this_property": ["The learned potential PET-OMat, first guess at the structure, which DFT may not use (4 atoms): 14 s on 4 vCPUs (AMD EPYC).", "The learned potential PET-OMat, screening and relaxations of candidate slabs, 3 runs (at most 112 atoms): from 32 s (1 face) to 1.8 min (8 faces) on 16 vCPUs, summing to 3.0 min.", "r²SCAN relaxation in a fixed cell, 5 runs (cell with vacuum): from 13 s (16 atoms, 100 k-points, 4 steps) to 53 s (48 atoms, 35 k-points, 5 steps) on 16 vCPUs (AMD EPYC), summing to 2.5 min.", "r²SCAN single point, 4 runs (cell with vacuum): from 12 s (28 atoms, 100 k-points) to 3.2 min (48 atoms, 70 k-points) on 16 vCPUs, summing to 4.7 min.", "r²SCAN single point, 6 runs: from 13 s (4 atoms, 3,332 k-points) to 48 s (16 atoms, 196 k-points, cell with vacuum) on 4 vCPUs (AMD EPYC), summing to 2.9 min.", "Together these used 2.9 vCPU-hours.", "These runs were for 5 cuts of its faces together."]}}